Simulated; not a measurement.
{"formula": "Co2RuInC", "space_group": "P4/mmm", "property": "altermagnetism and spin splitting", "method": {"name": "r²SCAN", "program": "dft", "known_error": "Its classing of a given order agreed with a second analysis for all 137 antiferromagnets in our tests, so it is as sure as the calculated order and structure."}, "notes": ["The remaining notes are on the crystal's structure and ground state.", "r²SCAN puts the magnetic metals Cr, Fe and Co too low in energy beside many of their compounds, so one that has been made can seem unstable, most of all where that element is among its competing phases.", "r²SCAN can give a metal moments that are too large, or that the real one lacks, and can choose the wrong order."], "structure": {"cell": {"a": 3.876, "c": 4.029}, "sites": [["Co", "2e", 0, 0.5, 0.5], ["Ru", "1a", 0, 0, 0], ["In", "1c", 0.5, 0.5, 0], ["C", "1b", 0, 0, 0.5]], "relaxed_in": "r²SCAN", "starting_structure": "a calculated one from the Alexandria database"}, "values": {"is_altermagnet": false, "largest_spin_moment_within_a_sphere_μB": 1.24, "best_other_order_less_best_altermagnet_meV_per_magnetic_atom": -191}, "ground_state": {"method": "r²SCAN", "program": "dft", "energy_above_hull_meV_per_atom": 128, "magnetic_order": "antiferromagnetic"}, "notes_on_the_results": {"notes": ["In the calculated order, spins are parallel out to 3.88 Å, and opposed in all of the Co–Co pairs at 4.03 Å and in all at 4.87 Å. The real crystal's pattern can be another.", "It isn't an altermagnet, since a translation takes one spin's atoms to the other's, which makes the two spins' bands the same at every k-point. Of the orders that were searched, the best altermagnet lies 191 meV per Co higher. That compares the best order of each sort on the structure and k-points of the search's rougher runs, and so leaves out what each gains by relaxing."]}}